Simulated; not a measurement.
{"formula": "USiO4", "space_group": "I4_1/amd", "property": "Bader charges", "method": {"name": "r²SCAN+U (U = 1 eV on uranium), with Bader's analysis of the density", "program": "our DFT code", "known_error": "In our tests on over 100 crystals, our DFT code's and VASP's mean charges of an element differed by 0.01 e in the median, and by about 0.3 e at most, in perchlorates, where our DFT code's match a calculation with all the electrons."}, "notes": ["A Bader charge is not an oxidation state: in a salt it's usually smaller, and in an alloy it also counts how the atoms share the space.", "Our own script averages the atoms' charges, and gives any maximum of the density on a bond between two like atoms of a non-metal or metalloid to those atoms.", "The values leave out spin–orbit coupling.", "The remaining notes are on the crystal's structure and ground state.", "The ground state's moments on uranium are the spins alone, without the orbital moments that spin–orbit coupling brings. The real moments on uranium, and their order, may be quite different, or they may vanish.", "In our tests on UO₂, CeO₂ and CeF₃, the gap in r²SCAN+U was about 1 to 3 eV too narrow (against the measured gaps in Chen and Kaltsoyannis, J. Phys. Chem. C 126, 11426, 2022; Lukens et al., Chemical Science, 2023; and Itoh et al., Journal of Luminescence, 2009).", "With spin–orbit coupling a gap in r²SCAN+U is usually too narrow, so it needn't be nearer the real one than the gap without.", "r²SCAN+U can choose the wrong magnetic order, or give one to a crystal that really has none."], "values": {"mean_charges_e": {"U": 2.75, "Si": 3.31, "O": -1.52}, "mean_basin_volumes_Å3": {"U": 15.8, "Si": 2.8, "O": 14.5}}, "structure": {"origin_choice": 2, "cell": {"a": 6.989, "c": 6.286}, "sites": [["U", "4a", 0, 0.75, 0.125], ["Si", "4b", 0, 0.25, 0.375], ["O", "16h", 0, 0.0698, 0.209]], "relaxed_in": "r²SCAN+U (U = 1 eV on uranium)", "starting_structure": "a measured one from the Crystallography Open Database"}, "ground_state": {"method": "r²SCAN+U", "program": "our DFT code", "energy_above_hull_meV_per_atom": 0, "magnetic_order": "antiferromagnetic"}, "run_times": {"this_property": ["Our DFT code, r²SCAN+U single point with Bader charges (12 atoms, 256 k-points, spin-polarised): 67 s on 16 vCPUs (AMD EPYC)."]}}